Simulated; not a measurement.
{"formula": "CuCdVO4", "space_group": "Cmcm", "property": "infrared spectrum", "method": {"name": "r²SCAN, from the harmonic vibrations at Γ and the Born charges", "program": "dft", "known_error": "In our tests of r²SCAN on 200 measured infrared and Raman lines of 41 crystals, half of the frequencies were within 1.6% and nine in ten within 7%, soft ones worst, but no intensity was compared with a measurement."}, "notes": ["By symmetry, the optical modes are 6Ag + 5B1g + 2B2g + 5B3g, seen in Raman spectra alone; 6B1u + 7B2u + 5B3u, seen in infrared spectra alone; and 3Au, seen in neither.", "Only a few kinds of bond are examined in naming a mode's motion, so it may also stretch others.", "The lines are at their harmonic, transverse frequencies. Stability away from Γ wasn't calculated. Intensities are areas, averaged over directions and for a mole of the formula as it's written. A relative one has the largest as 100, and is null where symmetry forbids the line. Brackets give the direction of the field that is absorbed. Only the main shares of the kinetic energy are given.", "The remaining notes are on the crystal's structure and ground state.", "r²SCAN binds monovalent Cu in oxides too weakly against divalent Cu and the metal, by about 0.1 eV for each Cu atom in our test against measurement. So it makes Cu₂O unstable against CuO and Cu, though the real one is stable.", "r²SCAN puts Cu's and Ag's filled d levels too high, so such a compound's gap is typically 0.8 to 1.5 eV too narrow, and can close."], "caution": "Some of these results are doubtful; see the notes after them.", "structure": {"cell": {"a": 5.982, "b": 8.996, "c": 6.492}, "sites": [["Cu", "4c", 0, 0.3075, 0.25], ["Cd", "4a", 0, 0, 0], ["V", "4c", 0, 0.6344, 0.25], ["O", "8f", 0, 0.2585, 0.5323], ["O", "8g", 0.2333, 0.5174, 0.25]], "relaxed_in": "r²SCAN", "starting_structure": "a measured one from the Crystallography Open Database"}, "values": {"infrared_active_lines": 18, "strongest_line_cm-1": 707, "its_intensity_km_per_mol": 1527, "total_intensity_km_per_mol": 4766, "highest_polar_longitudinal_frequency_cm-1": 870, "lines": [{"frequency_cm-1": 43, "symmetry": "B3u (∥ a)", "relative_intensity": 0, "raman_active": false, "kinetic_energy": "Cu 69%"}, {"frequency_cm-1": 53, "symmetry": "B1g", "relative_intensity": null, "raman_active": true, "kinetic_energy": "Cu 95%"}, {"frequency_cm-1": 74, "symmetry": "B3g", "relative_intensity": null, "raman_active": true, "kinetic_energy": "Cu 58%, O 24%, V 18%"}, {"frequency_cm-1": 76, "symmetry": "Ag", "relative_intensity": null, "raman_active": true, "kinetic_energy": "Cu 99%"}, {"frequency_cm-1": 76, "symmetry": "B1u (∥ c)", "relative_intensity": 0, "raman_active": false, "kinetic_energy": "Cd 70%, Cu 18%"}, {"frequency_cm-1": 95, "symmetry": "B2u (∥ b)", "relative_intensity": 2, "raman_active": false, "kinetic_energy": "Cu 76%"}, {"frequency_cm-1": 96, "symmetry": "Au", "relative_intensity": null, "raman_active": false, "kinetic_energy": "Cd 90%"}, {"frequency_cm-1": 119, "symmetry": "B1u (∥ c)", "relative_intensity": 0, "raman_active": false, "kinetic_energy": "Cd 72%, Cu 15%"}, {"frequency_cm-1": 135, "symmetry": "B1g", "relative_intensity": null, "raman_active": true, "kinetic_energy": "O 95%"}, {"frequency_cm-1": 155, "symmetry": "B3u (∥ a)", "relative_intensity": 4, "raman_active": false, "kinetic_energy": "O 65%"}, {"frequency_cm-1": 157, "symmetry": "B2u (∥ b)", "relative_intensity": 14, "raman_active": false, "kinetic_energy": "Cd 56%, O 29%"}, {"frequency_cm-1": 164, "symmetry": "Ag", "relative_intensity": null, "raman_active": true, "kinetic_energy": "O 51%, V 48%"}, {"frequency_cm-1": 165, "symmetry": "B1g", "relative_intensity": null, "raman_active": true, "kinetic_energy": "V 50%, O 48%"}, {"frequency_cm-1": 171, "symmetry": "B2u (∥ b)", "relative_intensity": 0, "raman_active": false, "kinetic_energy": "Cd 94%"}, {"frequency_cm-1": 190, "symmetry": "Au", "relative_intensity": null, "raman_active": false, "kinetic_energy": "O 93%"}, {"frequency_cm-1": 213, "symmetry": "B3u (∥ a)", "relative_intensity": 17, "raman_active": false, "kinetic_energy": "O 67%, Cd 29%"}, {"frequency_cm-1": 229, "symmetry": "B2g", "relative_intensity": null, "raman_active": true, "kinetic_energy": "O 100%"}, {"frequency_cm-1": 235, "symmetry": "B1u (∥ c)", "relative_intensity": 7, "raman_active": false, "kinetic_energy": "O 48%, V 24%"}, {"frequency_cm-1": 264, "symmetry": "B3g", "relative_intensity": null, "raman_active": true, "kinetic_energy": "O 51%, V 40%"}, {"frequency_cm-1": 290, "symmetry": "B3u (∥ a)", "relative_intensity": 0, "raman_active": false, "kinetic_energy": "O 64%, V 32%"}, {"frequency_cm-1": 308, "symmetry": "Ag", "relative_intensity": null, "raman_active": true, "kinetic_energy": "O 95%"}, {"frequency_cm-1": 326, "symmetry": "B2g", "relative_intensity": null, "raman_active": true, "kinetic_energy": "O 100%"}, {"frequency_cm-1": 338, "symmetry": "B1g", "relative_intensity": null, "raman_active": true, "kinetic_energy": "O 88%"}, {"frequency_cm-1": 342, "symmetry": "B2u (∥ b)", "relative_intensity": 2, "raman_active": false, "kinetic_energy": "O 79%, V 15%"}, {"frequency_cm-1": 365, "symmetry": "B1u (∥ c)", "relative_intensity": 3, "raman_active": false, "kinetic_energy": "O 87%"}, {"frequency_cm-1": 381, "symmetry": "B3g", "relative_intensity": null, "raman_active": true, "kinetic_energy": "O 92%"}, {"frequency_cm-1": 381, "symmetry": "Au", "relative_intensity": null, "raman_active": false, "kinetic_energy": "O 97%"}, {"frequency_cm-1": 404, "symmetry": "B1u (∥ c)", "relative_intensity": 5, "raman_active": false, "kinetic_energy": "O 56%, Cu 31%"}, {"frequency_cm-1": 417, "symmetry": "B3g", "relative_intensity": null, "raman_active": true, "kinetic_energy": "O 65%, Cu 25%"}, {"frequency_cm-1": 438, "symmetry": "Ag", "relative_intensity": null, "raman_active": true, "kinetic_energy": "O 86%"}, {"frequency_cm-1": 447, "symmetry": "B2u (∥ b)", "relative_intensity": 10, "raman_active": false, "kinetic_energy": "O 86%"}, {"frequency_cm-1": 673, "symmetry": "B1g", "relative_intensity": null, "raman_active": true, "kinetic_energy": "O 64%, V 36%", "motion": "stretches V–O"}, {"frequency_cm-1": 707, "symmetry": "B3u (∥ a)", "relative_intensity": 100, "raman_active": false, "kinetic_energy": "O 66%, V 33%", "motion": "stretches V–O"}, {"frequency_cm-1": 751, "symmetry": "B2u (∥ b)", "relative_intensity": 29, "raman_active": false, "kinetic_energy": "O 84%, V 16%", "motion": "stretches V–O"}, {"frequency_cm-1": 753, "symmetry": "Ag", "relative_intensity": null, "raman_active": true, "kinetic_energy": "O 72%, V 28%", "motion": "stretches V–O"}, {"frequency_cm-1": 804, "symmetry": "B1u (∥ c)", "relative_intensity": 93, "raman_active": false, "kinetic_energy": "O 69%, V 30%", "motion": "stretches V–O"}, {"frequency_cm-1": 822, "symmetry": "Ag", "relative_intensity": null, "raman_active": true, "kinetic_energy": "O 96%", "motion": "stretches V–O"}, {"frequency_cm-1": 824, "symmetry": "B2u (∥ b)", "relative_intensity": 25, "raman_active": false, "kinetic_energy": "O 87%", "motion": "stretches V–O"}, {"frequency_cm-1": 832, "symmetry": "B3g", "relative_intensity": null, "raman_active": true, "kinetic_energy": "O 69%, V 31%", "motion": "stretches V–O"}]}, "ground_state": {"method": "r²SCAN", "program": "dft", "energy_above_hull_meV_per_atom": 27, "magnetic_order": "none"}, "notes_on_the_results": {"notes": ["The second strongest line, at 804 cm⁻¹, is 93% as strong as the strongest, so a small error could make them change places.", "The Born charges, as means over directions and each element's atoms, are 0.62 for Cu, 2.82 for Cd, 4.00 for V and −1.86 for O. A line's dipole needn't follow from the mean Born charges, since their principal values run from 0.01 to 0.97 for Cu and from −3.60 to −0.82 for O."]}, "run_times": {"this_property": ["r²SCAN DFPT Γ-point phonons, permittivity and Born charges with their ground state (14 atoms, 144 k-points, further k-points of its own for the field's response): 5.1 min on 4 vCPUs (Intel Xeon Platinum 8488C)."]}}